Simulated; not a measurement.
{"formula": "Sr2DyRuO6", "space_group": "P2_1/c", "property": "refractive index and optical absorption", "method": {"name": "r²SCAN by independent particles, moved to HSE06's gap, without excitons, local fields, phonons or spin–orbit coupling", "program": "our DFT code", "known_error": "We have no test on magnets or with 4f electrons held in the core, and in our tests on 54 other crystals with direct gaps over 1.2 eV, it missed the refractive index measured below the gap by 3% on average."}, "notes": ["In a magnet one shift for all transitions is crude, and those within an ion's own shell, which colour many such crystals, are missing. The 4f electrons of Dy are held in the core, so every transition from or to them is missing, and the real crystal can absorb light below these onsets.", "The onsets share the error of HSE06's gap. In our one test on a magnet of a 4d or 5d metal HSE06's gap was about 2 eV wider than the measured one, and in 44 magnetic insulators of 3d metals it missed by 0.7 eV on average.", "Coordinates of k are in the reciprocal axes of the conventional cell.", "The remaining notes are on the crystal's structure and ground state.", "Dy is calculated as trivalent, with its 4f electrons held in the core, so their moment and levels are left out. Its PAW file is pslibrary's, regenerated with an added f projector that was set by agreement with VASP.", "r²SCAN can choose the wrong magnetic order, or give one to a crystal that really has none."], "caution": "The crystal's structure or ground state is in some doubt; see the notes after the results.", "structure": {"cell": {"a": 5.767, "b": 5.808, "c": 9.972, "beta": 124.99}, "sites": [["Sr", "4e", 0.2583, 0.0336, 0.7508], ["Dy", "2a", 0, 0, 0], ["Ru", "2d", 0.5, 0, 0.5], ["O", "4e", 0.1945, 0.0174, 0.2667], ["O", "4e", 0.2693, 0.6998, 0.0375], ["O", "4e", 0.3423, 0.2301, 0.0392]], "relaxed_in": "r²SCAN", "starting_structure": "a calculated one from the Materials Project"}, "values": {"refractive_index_at_long_wavelengths": 2.21, "electronic_permittivity": 4.89, "refractive_index_at_589_nm": 2.35, "refractive_index_at_589_nm_by_polarisation": {"at 12° from a": 2.33, "along b": 2.34, "at 23° from c": 2.38}, "birefringence_at_long_wavelengths": 0.022, "birefringence_at_589_nm": 0.047, "abbe_number": null, "onset_of_direct_absorption_at_1_per_μm_eV": 2.9, "onset_above_band_gap_eV": 0.52, "onset_of_direct_absorption_at_10_per_μm_eV": 3.07, "direct_absorption_at_589_nm_per_μm": 0, "efficiency_of_an_ideal_solar_cell_0.5_μm_thick_by_direct_absorption_percent": 5.7}, "ground_state": {"method": "r²SCAN", "program": "our DFT code", "energy_above_hull_meV_per_atom": 0, "magnetic_order_without_4f_moments": "antiferromagnetic"}, "notes_on_the_results": {"notes": ["Every transition is moved up by 1.27 eV, which makes the least direct gap 2.55 eV, as in HSE06. The band gap in HSE06 is 2.38 eV, and without phonons nothing is absorbed between the two.", "The transition across r²SCAN's least direct gap, at the zone-boundary point k = (0, 0, 0.5), is weak: its Kane energy 2|p|²/m is 0.01 eV, as a mean over polarisations. The first transition at that point whose mean Kane energy is 1 eV or more lies 0.99 eV higher.", "Direct absorption that is under 1 per μm, but can still matter in a thick piece, begins at the least direct gap of 2.55 eV.", "Some polarisation reaches 1 per μm at 2.88 eV, and at 2.98 eV all of them do, a spread of 0.10 eV. The first polarisation lies at 8° from c and the last nearly perpendicular to the bc plane, 85° apart.", "Up to 10 eV, the mean ε₂, smoothed, has peaks of 4.5 at 3.2 eV, 6.6 at 4.4 eV and 6.0 at 8.7 eV.", "The mean index rises by 0.1567 from 656 to 486 nm, for an Abbe number of 8.6, which doesn't count, since the crystal absorbs at or near those wavelengths.", "Sunlight (AM1.5G) offers 7.7 mA/cm² above the band gap of 2.38 eV, of which a film 500 nm thick on a mirror, with no reflection at its front, absorbs 3.0 by direct transitions. With only the radiative loss of a perfect absorber with that gap, a film's efficiency would be 5.7%.", "The remaining notes are on the crystal's structure and ground state.", "Without a U, the gap in r²SCAN of a compound with moments on an open d shell can be several times too narrow.", "The ground state leaves out spin–orbit coupling, which is strong on Ru, and can change or remove the moments, and with them the order and any gap."]}, "run_times": {"this_property": ["Our DFT code, HSE06 single point with band energies (20 atoms, 30 k-points, bands at 8 k-points, spin-polarised): 7.2 min on 16 vCPUs (AMD EPYC).", "Our DFT code, r²SCAN single point with independent-particle optics, 2 runs (20 atoms, 150 k-points, spin-polarised): 50 s (1 k-point for the optics, 66 empty bands) and 17 min (100 empty bands) on 16 vCPUs (AMD EPYC).", "Together these used 6.7 vCPU-hours."]}}